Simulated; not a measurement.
{"formula": "CrRh8", "space_group": "I4/mmm", "property": "orbital make-up of the electronic states", "method": {"name": "r²SCAN, with Löwdin's projections of the states", "program": "our DFT code", "known_error": "In our tests on 61 crystals, our DFT code and VASP agreed within 0.05 eV on a centre and 1 point on a share nine times in ten, but another choice of orbitals often changes a share by 10 to 60% of itself, and typically moves a centre by 0.1 eV, or by 0.3 for an early metal's d and 0.7 for a metal's p."}, "notes": ["Our DFT code projects the states on free atoms' orbitals, made orthogonal by Löwdin's method, and our own script averages over energy, so counts and shares are approximate.", "A shell's centre is the mean energy of the middle 80% of its filled states, over all its element's atoms, and its marks are the means around their 10% and 90% points. Its count includes its share of the bonds, so a formally empty shell has one too.", "Energies are from the Fermi level, and states are counted down to −12 eV, or −17 for Cr 3d. A shell may have gaps between its marks, so its centre is a mean and needn't be a level. Weight in a distant band can pull a mark far out, and the centre too.", "Densities of states are of both spins, and are converged to about 5%, except beside narrow peaks and in dips. Those at the Fermi level are averaged over about 0.1 eV, so beside a steep edge they take in its tail.", "The rest of the states lies in shells that aren't named, such as most elements' outer s, or in no orbital, as between the atoms. Most metals' empty p shells aren't projected on, so their neighbours' counts and shares take in part of that weight.", "The remaining notes are on the crystal's structure and ground state.", "r²SCAN puts the magnetic metals Cr, Fe and Co too low in energy beside many of their compounds, so one that has been made can seem unstable, most of all where that element is among its competing phases.", "r²SCAN can give a metal moments that are too large, or that the real one lacks, and can choose the wrong order."], "structure": {"cell": {"a": 8.054, "c": 3.789}, "sites": [["Cr", "2a", 0, 0, 0], ["Rh", "8h", 0.3359, 0.3359, 0], ["Rh", "8i", 0.3311, 0, 0]], "relaxed_in": "r²SCAN", "starting_structure": "a calculated one, made by putting other elements into a structure from the Materials Project or the Crystallography Open Database and relaxing it with the learned potential PET-OMat"}, "values": {"filled_shells": {"Cr 3d": {"electrons_per_atom": 4.9, "centre_eV": -2.29, "lower_mark_eV": -4.9, "upper_mark_eV": -0.5}, "Rh 4d": {"electrons_per_atom": 8.2, "centre_eV": -3.05, "lower_mark_eV": -5.4, "upper_mark_eV": -0.7}}, "states_at_the_fermi_level_per_eV_per_atom": 1.13, "mean_states_per_eV_per_atom_in_ranges_from_the_fermi_level": {"−1.5 to 0 eV": 1.32, "−0.3 to 0 eV": 1.03, "0 to 0.3 eV": 1.02, "0 to 1.5 eV": 0.98}, "shares_at_the_fermi_level_percent": {"Rh 4d": 85, "Cr 3d": 9, "the rest": 6}, "states_at_the_fermi_level_per_eV_per_atom_of_its_element": {"Cr 3d": 0.87, "Rh 4d": 1.08}}, "ground_state": {"method": "r²SCAN", "program": "our DFT code", "energy_above_hull_meV_per_atom": 3, "magnetic_order": "ferrimagnetic"}, "notes_on_the_results": {"notes": ["Within 1.5 eV of the Fermi level the density of states, per eV and atom and averaged over about 0.1 eV, is highest (1.53) at −1.00 eV. Within 1.5 eV of the Fermi level it is lowest (0.29) at the upper end of that range."]}, "run_times": {"this_property": ["Our DFT code, r²SCAN single point with density of states, 2 runs (9 atoms, 19×19×19 k-mesh for the density of states, spin-polarised): 73 s (10×10×10 k-mesh) and 2.9 min (16×16×16 k-mesh) on 16 vCPUs (AMD EPYC)."]}}